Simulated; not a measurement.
{"formula": "CdTe", "space_group": "F-43m", "property": "point defect", "of": {"defect": "Cd on Te's site"}, "method": {"name": "r²SCAN+rVV10 supercell at one k-point, searched from several starting structures in PBEsol, corrected for its size, and set against HSE06's band edges, with the energies of the states that are stable or nearly so from a larger supercell of 128 atoms", "program": "VASP 6.6.1, with our DFT code for the band edges and the permittivity, and pydefect 0.10.1 for the correction", "known_error": "This sort of defect wasn't checked systematically, but donors' levels deeper than 0.1 eV were 0.4 eV from measured ones on average, and anion vacancies' 0.6 eV; formation energies were 0.5 eV off for Schottky and Frenkel pairs, nearly all in halides, and a like calculation of neutral oxygen vacancies was 0.8 eV off; those tests had no larger supercell."}, "notes": ["Charges from +2 to −4 were calculated, in a supercell of 54 atoms whose images lie 13.8 Å apart. There, at one mean-value k-point, away from Γ, VASP relaxed 19 defect structures with PBEsol, and then, with r²SCAN+rVV10, the best at each charge that the defect held. A relaxation stops, often at its first step in the second functional, once it is predicted to gain under 4 meV more in the first or 8 meV in the second, and that gain is counted. One that runs out of steps may have up to 50 meV left. The size correction (after Kumagai and Oba) uses a static permittivity of 10.5.", "Only the nearest neighbours are listed, so longer bonds may be left out.", "The remaining notes are on the crystal's structure and ground state.", "Without spin–orbit coupling, a narrow gap in r²SCAN+rVV10 of a compound of Sb, Te, Hg or Tl can be too wide as well as too narrow.", "With spin–orbit coupling a gap in r²SCAN+rVV10 is usually too narrow, so it needn't be nearer the real one than the gap without."], "caution": "Some of these results are doubtful; see the notes after them.", "structure": {"cell": {"a": 6.52}, "sites": [["Cd", "4a", 0, 0, 0], ["Te", "4c", 0.25, 0.25, 0.25]], "relaxed_in": "r²SCAN+rVV10", "starting_structure": "a measured one from the Crystallography Open Database"}, "values": {"host_band_gap_eV": 1.57, "stable_charges": [2, 0], "further_charges_may_be_stable": true, "transition_levels": [{"charges": "+2/0", "above_valence_band_eV": 0.87, "below_conduction_band_eV": 0.71}], "formation_energy_with_fermi_level_at_valence_band_top_eV": {"+2": 0.39, "+1": 1.27, "0": 2.12, "-1": 3.74, "-2": 5.6}, "formation_energy_with_fermi_level_in_mid_gap_eV": 1.96, "growth_for_these_energies": {"favours_the_defect": "most", "chemical_potentials_from_elements_at_0_K_eV": {"Cd": 0.0, "Te": -1.03}, "in_equilibrium_with": ["elemental Cd"]}, "opposite_growth": {"chemical_potentials_from_elements_at_0_K_eV": {"Cd": -1.03, "Te": 0.0}, "in_equilibrium_with": ["elemental Te"], "adds_to_formation_energy_eV": 2.07}, "capture_of_a_carrier": {"charge_before": 0, "captures": "hole", "zero_phonon_line_eV": 0.85, "relaxation_energy_eV": 0.51, "mean_phonon_energy_meV": 8, "huang_rhys_factor": 62.7, "classical_barrier_to_nonradiative_capture_eV": 0.06, "emission_peak_if_radiative_eV": null, "emission_width_at_300_K_eV": null}}, "ground_state": {"method": "r²SCAN+rVV10", "program": "our DFT code", "energy_above_hull_meV_per_atom": 0, "magnetic_order": "none"}, "notes_on_the_results": {"notes": ["Aligned by the mean electrostatic potential, HSE06's valence-band top lies 0.22 eV below r²SCAN+rVV10's, and its conduction-band bottom 0.19 eV above r²SCAN+rVV10's, whose gap is 1.17 eV with the supercell's settings. These values leave out spin–orbit coupling, which narrows the ground state's gap by 0.26 eV. Unless it is said below, a deep level stays put while those edges move, so its depth changes by that edge's shift.", "With r²SCAN+rVV10, VASP also relaxed the states that are stable or nearly so in a larger supercell, of 128 atoms whose images lie 18.4 Å apart, and corrected them likewise. That changed their energies by +0.03 eV at +2, +0.10 eV at +1, +0.03 eV at +1 with the electron trapped, +0.03 eV at 0, −0.01 eV at −1 and +0.15 eV at −2. The results include those changes, while the structures, the relaxation that follows a capture and any other state's energy are the first cell's. Counting from the valence-band top, the first cell alone gave (+2/+1) at 0.81 eV; (+1/0) at 0.93 eV.", "The level (+2/0) takes more than one electron at once, but there the charge +1 lies 0.01 eV higher, so near that a negative U isn't shown. No negative state was found to be stable in the gap (though the crossing (0/−1) lies only 0.04 eV inside the conduction band).", "At a charge of 0, it has 4 Cd at 2.73 to 2.98 Å, where Te had 4 Cd at 2.82 Å, and lies 0.5 Å off the site, and one Cd atom has moved 1.2 Å off its site. At a charge of +2, it has 3 Cd at 3.00 to 3.09 Å, where Te had 4 Cd at 2.82 Å, and lies 1.2 Å off the site.", "At a charge of −2 it or the atoms near it can rearrange, but the best such structure that was found misses being stable by 0.33 eV where it comes nearest: it has 3 Cd at 2.78 to 2.85 Å and 2 Te at 3.14 to 3.33 Å, where Te had 4 Cd at 2.82 Å, and lies 1.6 Å off the site, and 3 Cd atoms have moved 1.0 to 1.3 Å off their sites.", "At a charge of 0 the defect can capture a hole from the valence-band top, which frees 0.85 eV. The atoms then move, by 19.8 amu^½ Å in mass-weighted distance, and give 0.51 eV to phonons, so the emission peaks at 0.34 eV. Of that relaxation, 0.06 eV is the correction for the cell's size, mostly for the ions' polarisation beyond it. The motion and its forces are only those within the cell. By the forces that set off that motion, the phonons' mean energy is 8 meV, and so the Huang–Rhys factor is 63. That makes the band 0.15 eV wide at half its height in the cold, and 0.39 eV at 300 K. The two states' parabolas cross 0.06 eV up, which is the classical barrier to capture without light. Any error in HSE06's gap passes into these energies. This capture is at the level (+1/0), 0.85 eV above the valence-band top and 0.72 eV below the conduction-band bottom. That isn't among the levels above, since the state at a charge of +1 misses being stable by 0.01 eV where it comes nearest. In that state, with one unpaired electron and 58% of the atoms' spin on three Cd, it has 4 Cd at 2.84 to 3.26 Å, where Te had 4 Cd at 2.82 Å. Stiff modes rule the phonons' mean energy, so the Huang–Rhys factor is a lower bound. By these energies so much of what the capture frees goes to phonons that it would hardly give light, so its peak and width are only for information. In our tests in GaN, this method's emission peaks were 0.15 to 0.9 eV too low.", "With the Fermi level at the valence-band top, the formation energy is 7.92 eV at a charge of −3 and 10.40 eV at −4. By these runs those charges are never stable, and in a larger cell the defect may not keep them."]}, "run_times": {"this_property": ["Our DFT code, r²SCAN single point, 2 runs (2 atoms): 2 s (5×5×5 k-mesh) and 3 s (8×8×8 k-mesh) on 4 vCPUs (Intel Xeon 6975P-C).", "Our DFT code, r²SCAN single point with band energies, 3 runs (2 atoms): from 3 s (7×7×7 k-mesh, bands at 4 k-points) to 5 s (5×5×5 k-mesh, bands at 2 k-points) on 4 vCPUs, summing to 12 s.", "Our DFT code, HSE06 single point (2 atoms, 6×6×6 k-mesh): 4 s on 16 vCPUs (AMD EPYC).", "Our DFT code, r²SCAN DFPT Γ-point phonons, permittivity and Born charges with their ground state (2 atoms, 7×7×7 k-mesh, 10×10×10 k-mesh for the density and further k-points of its own for the field's response): 36 s on 4 vCPUs (AMD EPYC).", "pydefect, finite-size charge corrections, 32 runs: 2 to 3 s each on 4 vCPUs, summing to 66 s.", "Its runs, timed or not, include those on the perfect crystal, and any on an element, but not those behind its hull of competing phases."]}}